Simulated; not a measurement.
{"formula": "Sr5IrAg", "space_group": "C2/c", "property": "Bader charges", "method": {"name": "r²SCAN, with Bader's analysis of the density", "program": "our DFT code", "known_error": "In our tests on over 100 crystals, our DFT code's and VASP's mean charges of an element differed by 0.01 e in the median, and by about 0.3 e at most, in perchlorates, where our DFT code's match a calculation with all the electrons."}, "notes": ["Sites are numbered by element in the order of the structure's list, and are given only where an element's atoms differ by 0.05 e or more.", "A Bader charge is not an oxidation state: in a salt it's usually smaller, and in an alloy it also counts how the atoms share the space.", "Our own script averages the atoms' charges, and gives any maximum of the density on a bond between two like atoms of a non-metal or metalloid to those atoms.", "Electrons between the atoms, as in an electride, count as an atom's unless the density has a maximum there.", "The values leave out spin–orbit coupling."], "values": {"mean_charges_e": {"Sr": 1.02, "Ir": -2.99, "Ag": -2.12}, "charges_of_unlike_sites_e": {"Sr1": 1.15, "Sr2": 1.05, "Sr3": 0.93}, "mean_basin_volumes_Å3": {"Sr": 34.8, "Ir": 67.6, "Ag": 67.8}}, "structure": {"cell": {"a": 13.146, "b": 9.286, "c": 11.062, "beta": 113.62}, "sites": [["Sr", "4e", 0, 0.0897, 0.25], ["Sr", "8f", 0.0489, 0.2994, 0.966], ["Sr", "8f", 0.2359, 0.0693, 0.6379], ["Ir", "4a", 0, 0, 0], ["Ag", "4e", 0, 0.4391, 0.25]], "relaxed_in": "r²SCAN", "starting_structure": "a calculated one from the Alexandria database"}, "ground_state": {"method": "r²SCAN", "program": "our DFT code", "energy_above_hull_meV_per_atom": 78, "magnetic_order": "none"}, "run_times": {"this_property": ["Our DFT code, r²SCAN single point with Bader charges (14 atoms, 144 k-points): 27 s on 16 vCPUs (Intel Xeon)."]}}